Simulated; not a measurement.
{"formula": "C8H8Cu2N8", "space_group": "P2_1/c", "property": "band gap under pressure", "method": {"name": "r²SCAN+rVV10, from cells of slightly less and more volume with the shape and atoms relaxed, at 0 K", "program": "dft", "known_error": "In our tests of r²SCAN on nine mostly stiff crystals without moments, the gap's dE/d ln V was on average 1.0 eV from the measured one and its dE/dP 7 meV per GPa, though a soft crystal's error per GPa can be many times that."}, "notes": ["The remaining notes are on the crystal's structure and ground state.", "The gap in r²SCAN+rVV10 is typically 20 to 30% too narrow, by our tests."], "structure": {"cell": {"a": 5.961, "b": 12.711, "c": 8.429, "beta": 118.93}, "sites": [["Cu", "4e", 0.038, 0.1526, 0.4962], ["C", "4e", 0.0302, 0.0286, 0.0878], ["C", "4e", 0.0597, 0.2461, 0.3364], ["C", "4e", 0.4382, 0.5622, 0.8049], ["C", "4e", 0.479, 0.1013, 0.2545], ["N", "4e", 0.0555, 0.2013, 0.7207], ["N", "4e", 0.2914, 0.5657, 0.1319], ["N", "4e", 0.304, 0.0234, 0.2118], ["N", "4e", 0.3176, 0.0388, 0.6004], ["H", "4e", 0.0227, 0.6115, 0.4368], ["H", "4e", 0.0694, 0.0083, 0.8468], ["H", "4e", 0.3504, 0.637, 0.8017], ["H", "4e", 0.4294, 0.1803, 0.202]], "relaxed_in": "r²SCAN+rVV10", "starting_structure": "a measured one from the Crystallography Open Database"}, "values": {"gap_slope_with_pressure_meV_per_GPa": 42.5, "gap_slope_with_log_volume_eV": -1.2, "least_direct_gap_slope_with_log_volume_eV": -1.18, "hydrostatic_bulk_modulus_GPa": 28.2}, "ground_state": {"method": "r²SCAN+rVV10", "program": "dft", "energy_above_hull_meV_per_atom": 247, "band_gap_eV": 2.74, "magnetic_order": "none"}, "notes_on_the_results": {"notes": ["With 2% less and more volume (steps of 0.02 in ln V), and the shape and atoms relaxed, the pressure changes by +0.59 and −0.54 GPa, which is a bulk modulus of 28.2 GPa. Each 1% of volume changes a by 0.88%, b by 0.34% and c by 0.25%, and the angles too.", "The r²SCAN+rVV10 gap changes by +25 meV when squeezed and by −23 meV when stretched, so dE/d ln V is −1.20 eV and dE/dP is 42.5 meV per GPa.", "The least direct gap changes by +25 meV when squeezed and by −22 meV when stretched, so its dE/d ln V is −1.18 eV and its dE/dP is 41.9 meV per GPa."]}, "run_times": {"this_property": ["r²SCAN+rVV10 relaxation in a fixed cell, 7 runs (52 atoms, 90 k-points): from 43 s (4 steps) to 88 s (8 steps) on 16 vCPUs (AMD EPYC), summing to 7.1 min.", "r²SCAN+rVV10 single point with band energies, 3 runs (52 atoms, bands at 31 k-points): from 12 s to 16 s (both of those: 24 k-points) on 16 vCPUs (AMD EPYC), summing to 42 s.", "Together these used 2.1 vCPU-hours."]}}